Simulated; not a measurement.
{"formula": "Ba4Mn3O10", "space_group": "Cmce", "property": "phonon spectrum", "method": {"name": "harmonic phonons by finite displacements in r²SCAN+U", "program": "The DFT code for the forces and phonopy 4.13 for the interpolation, with our own scripts for the force constants and sums", "known_error": "In our tests of r²SCAN on magnetic insulators, mostly with a U, the highest optical frequency at Γ, without any longitudinal shift, was typically 1% from the measured one and at worst 35% (17 crystals), and the entropy, which lacks the spins' part, up to 22% too low (4)."}, "notes": ["The force constants are from frozen waves at 6 distinct wavevectors, on a superlattice that is at least 11 Å across.", "The LO–TO splitting is from Born charges and ε∞ found by perturbation theory with PBEsol+U, on the crystal as relaxed in PBEsol+U, with a U of 3.9 eV on Mn, so the longitudinal modes and the highest frequency are less sure than the rest.", "The sums over the modes are given whether or not the crystal survives to each temperature, and leave out anharmonicity, thermal expansion and the spins' part.", "An instability between the calculated wavevectors could be missed, as could a weak one to a uniform strain.", "The Debye temperature is that of a Debye spectrum with the same mean frequency, and can lie far from the usual one, which rests on the sound waves.", "The dispersion's lines are in the reciprocal axes of the conventional cell, and run from Γ up to the wave that doubles the primitive cell. A point with * is interpolated, which is least sure for the lowest branches, and can make a real mode imaginary. At ζ = 0 the longitudinal modes have their shift for that direction. Only the lowest and the highest modes are listed, and … stands for the rest.", "Wavevectors q are in the reciprocal axes of the conventional cell. After ≡ comes the shortest equivalent one.", "The remaining notes are on the crystal's structure and ground state.", "In our tests on oxides, the gap in r²SCAN with a U missed measured ones by 0.5 eV on average, and was about as often too wide as too narrow.", "r²SCAN+U can choose the wrong magnetic order, or give one to a crystal that really has none."], "caution": "The crystal's structure or ground state is in some doubt; see the notes after the results.", "structure": {"cell": {"a": 5.692, "b": 13.131, "c": 12.782}, "sites": [["Ba", "8f", 0, 0.0385, 0.3587], ["Ba", "8f", 0, 0.2442, 0.111], ["Mn", "4a", 0, 0, 0], ["Mn", "8f", 0, 0.1239, 0.8472], ["O", "8e", 0.25, 0.383, 0.25], ["O", "8f", 0, 0.0331, 0.1447], ["O", "8f", 0, 0.2384, 0.3535], ["O", "16g", 0.2193, 0.1027, 0.9619]], "relaxed_in": "r²SCAN+U (U = 1.7 eV on Mn)", "starting_structure": "a calculated one from the Materials Project"}, "values": {"has_imaginary_modes": false, "highest_frequency_cm-1": 746, "optical_frequencies_at_gamma_cm-1": [65, 67, 69, 69, 70, 72, 79, 79, 94, 100, 103, 108, 108, 111, 114, 115, 117, 124, 124, 128, 133, 136, 137, 145, 151, 155, 160, 163, 166, 175, 175, 180, 187, 195, 197, 215, 217, 229, 242, 248, 260, 264, 266, 287, 288, 289, 294, 295, 295, 304, 309, 332, 346, 347, 350, 351, 351, 362, 371, 373, 399, 402, 403, 406, 411, 411, 424, 426, 431, 431, 435, 435, 444, 453, 464, 464, 488, 511, 518, 525, 528, 534, 543, 548, 554, 558, 578, 578, 591, 594, 602, 604, 604, 606, 635, 641, 661, 721, 744], "frequencies_at_zone_boundary_cm-1": {"q = (0, 0, 1/2)": [39, 39, 39, 39, 62, 62, 72, 72, 81, 81, 91, 91, 92, 92, 107, 107, 114, 114, 122, 122, 127, 127, 134, 134, 140, 140, 140, 140, 157, 157, 160, 160, 177, 177, 187, 187, 207, 207, 210, 210, 238, 238, 256, 256, 271, 271, 275, 275, 289, 289, 296, 296, 308, 308, 344, 344, 349, 349, 356, 356, 378, 378, 390, 390, 402, 402, 411, 411, 424, 424, 429, 429, 433, 433, 448, 448, 459, 459, 487, 487, 515, 515, 530, 530, 549, 549, 554, 554, 578, 578, 586, 586, 595, 595, 608, 608, 639, 639, 653, 653, 746, 746], "q = (1, 0, 0) ≡ (0, 1, 0)": [56, 56, 64, 65, 67, 68, 69, 90, 92, 96, 96, 97, 99, 106, 106, 109, 110, 110, 113, 116, 118, 120, 125, 129, 134, 137, 146, 151, 157, 162, 163, 163, 164, 165, 171, 188, 196, 208, 220, 223, 236, 247, 248, 256, 260, 273, 291, 293, 293, 294, 295, 298, 309, 309, 337, 345, 347, 348, 356, 362, 364, 366, 372, 397, 402, 402, 407, 410, 411, 426, 428, 428, 431, 431, 433, 435, 442, 454, 455, 487, 520, 526, 530, 533, 536, 542, 551, 554, 560, 564, 578, 578, 585, 608, 630, 633, 636, 638, 673, 689, 726, 737], "q = (1, 0, 1/2) ≡ (0, 1, 1/2)": [60, 60, 67, 67, 69, 69, 75, 75, 86, 86, 102, 102, 104, 104, 108, 108, 111, 111, 114, 114, 117, 117, 127, 127, 133, 133, 141, 141, 152, 152, 161, 161, 181, 181, 186, 186, 207, 207, 209, 209, 243, 243, 253, 253, 274, 274, 274, 274, 294, 294, 296, 296, 310, 310, 347, 347, 355, 355, 358, 358, 374, 374, 389, 389, 393, 393, 411, 411, 418, 418, 429, 429, 433, 433, 435, 435, 450, 450, 460, 460, 524, 524, 529, 529, 538, 538, 556, 556, 561, 561, 578, 578, 596, 596, 626, 626, 644, 644, 677, 677, 734, 734], "q = (1/2, 1/2, 0)": [63, 63, 69, 69, 83, 83, 87, 87, 92, 92, 99, 99, 100, 100, 101, 101, 110, 110, 113, 113, 124, 124, 132, 132, 141, 141, 155, 155, 162, 162, 174, 174, 196, 196, 210, 210, 213, 213, 227, 227, 234, 234, 245, 245, 271, 271, 292, 292, 297, 297, 303, 303, 319, 319, 324, 324, 349, 349, 358, 358, 368, 368, 393, 393, 402, 402, 418, 418, 425, 425, 434, 434, 441, 441, 447, 447, 453, 453, 460, 460, 490, 490, 528, 528, 538, 538, 561, 561, 572, 572, 579, 579, 598, 598, 622, 622, 637, 637, 692, 692, 708, 708], "q = (1/2, 1/2, 1/2)": [64, 64, 68, 68, 87, 87, 88, 88, 91, 91, 94, 94, 100, 100, 101, 101, 106, 106, 115, 115, 122, 122, 136, 136, 140, 140, 162, 162, 164, 164, 171, 171, 186, 186, 211, 211, 215, 215, 229, 229, 230, 230, 256, 256, 265, 265, 283, 283, 300, 300, 312, 312, 315, 315, 319, 319, 350, 350, 354, 354, 385, 385, 389, 389, 405, 405, 412, 412, 422, 422, 434, 434, 437, 437, 448, 448, 455, 455, 459, 459, 490, 490, 530, 530, 537, 537, 562, 562, 572, 572, 579, 579, 597, 597, 629, 629, 630, 630, 696, 696, 706, 706]}, "dispersion_cm-1": {"(ζ, 0, 0)": {"ζ = 0": [0, 0, 0, 65, 67, 69, 69, 70, 72, 79, 79, 94, 100, 103, 108, 108, 111, "…", 641, 661, 677, 721, 744], "ζ = 1/2*": [62, 65, 66, 70, 78, 84, 87, 88, 90, 91, 91, 101, 101, 104, 107, 108, 108, "…", 641, 691, 694, 708, 708], "ζ = 1": [56, 56, 64, 65, 67, 68, 69, 90, 92, 96, 96, 97, 99, 106, 106, 109, "…", 638, 673, 689, 726, 737]}, "(0, ζ, 0)": {"ζ = 0": [0, 0, 0, 65, 67, 69, 70, 71, 72, 79, 79, 94, 100, 103, 108, 108, 111, "…", 641, 661, 689, 721, 744], "ζ = 1/2*": [36, 36, 61, 63, 64, 69, 75, 75, 78, 87, 87, 96, 97, 103, 107, 108, "…", 640, 669, 689, 723, 741], "ζ = 1": [56, 56, 64, 65, 67, 68, 69, 90, 92, 96, 96, 97, 99, 106, 106, 109, "…", 638, 673, 689, 726, 737]}, "(0, 0, ζ)": {"ζ = 0": [0, 0, 0, 67, 69, 69, 70, 72, 73, 79, 79, 94, 100, 103, 108, 111, 114, "…", 635, 641, 661, 743, 744], "ζ = 1/4*": [20, 20, 33, 56, 57, 69, 70, 75, 78, 83, 85, 92, 98, 98, 104, "…", 637, 646, 659, 744, 745], "ζ = 1/2": [39, 39, 39, 39, 62, 62, 72, 72, 81, 81, 91, 91, 92, 92, 107, 107, 114, 114, 122, 122, 127, 127, 134, 134, 140, 140, 140, 140, 157, 157, "…", 595, 595, 608, 608, 639, 639, 653, 653, 746, 746]}}, "density_of_states": {"bin_width_cm-1": 40, "percent_of_modes": [0, 6, 13, 8, 7, 6, 5, 7, 6, 5, 9, 5, 2, 6, 5, 4, 2, 2, 1]}, "mean_frequency_cm-1": 320, "mean_frequency_by_element_cm-1": {"Ba": 106, "Mn": 335, "O": 402}, "debye_temperature_of_the_mean_frequency_K": 614, "widest_gap_cm-1": 0, "zero_point_energy_meV_per_atom": 59.6, "vibrational_free_energy_meV_per_atom": {"50 K": 59, "100 K": 57, "200 K": 46, "298 K": 27, "600 K": -69, "1000 K": -253}, "vibrational_entropy_J_per_K_mol_atoms": {"50 K": 1.9, "100 K": 6.4, "200 K": 15.1, "298 K": 22.4, "600 K": 37.7, "1000 K": 50.0}, "isochoric_heat_capacity_J_per_K_mol_atoms": {"50 K": 4.0, "100 K": 9.1, "200 K": 16.2, "298 K": 19.9, "600 K": 23.4, "1000 K": 24.4}, "isochoric_specific_heat_at_298_K_J_per_g_K": 0.387, "mean_on_site_force_constant_N_per_m": {"Ba": 105, "Mn": 440, "O": 177}, "rms_displacement_along_one_axis_at_298_K_Å": {"Ba": 0.083, "Mn": 0.062, "O": 0.087}, "rms_displacement_along_one_axis_at_0_K_Å": {"Ba": 0.036, "Mn": 0.035, "O": 0.058}, "rms_displacement_by_axis_at_298_K_Å": {"Ba": {"a": 0.077, "b": 0.075, "c": 0.094}, "Mn": {"a": 0.06, "b": 0.064, "c": 0.061}, "O": {"a": 0.085, "b": 0.085, "c": 0.091}}}, "ground_state": {"method": "r²SCAN+U", "program": "dft", "energy_above_hull_meV_per_atom": 0, "magnetic_order": "antiferromagnetic"}, "notes_on_the_results": {"notes": ["The optical frequencies at Γ are without the shift of the longitudinal modes, which takes none above the highest.", "The zone's boundary is listed only where a wave doubles the cell. The softest mode there has 66% of its kinetic energy on Ba, 17% on Mn and 17% on O, and moves the atoms mostly along a.", "The spectrum has no gap wider than 6 cm⁻¹.", "The forces are those of its calculated antiferromagnetic order at 0 K.", "The remaining notes are on the crystal's structure and ground state.", "In rougher runs, whose k-points may differ, another magnetic order lies only 2.0 meV per Mn above the one that is given, and has a gap in r²SCAN+U that is about 0.3 eV narrower."]}, "run_times": {"this_property": ["r²SCAN+U single point, 137 runs (spin-polarised): from 55 s (34 atoms, 64 k-points) to 3.7 min (68 atoms, 32 k-points) on 16 vCPUs, summing to 5.0 h.", "PBEsol+U single point (34 atoms, 24 k-points, spin-polarised): 32 s on 4 vCPUs (AMD EPYC).", "PBEsol+U single point (34 atoms, 80 k-points, spin-polarised): 28 s on 16 vCPUs (AMD EPYC).", "PBEsol+U relaxation (34 atoms, 24 k-points, spin-polarised, 7 steps): 40 s on 16 vCPUs (AMD EPYC).", "PBEsol+U single point with band energies, 3 runs (34 atoms, 80 k-points, spin-polarised): from 31 s (bands at 10 k-points) to 53 s (bands at 63 k-points) on 16 vCPUs (AMD EPYC), summing to 2.2 min.", "PBEsol+U DFPT permittivity and Born charges with their ground state (34 atoms, 48 k-points, 192-point k-mesh for the field's response in a reduced basis, spin-polarised): 11 min on 32 vCPUs (AMD EPYC).", "phonopy, phonon spectrum and thermal properties from given force constants (34 atoms): 24 s on 4 vCPUs (Intel Xeon).", "phonopy, phonon density of states from given force constants (34 atoms): 7 s on 4 vCPUs (Intel Xeon).", "phonopy, phonon dispersion from given force constants (34 atoms): 2 s on 4 vCPUs (Intel Xeon).", "Together these used 86 vCPU-hours."]}}